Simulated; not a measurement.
{"formula": "CdGaSbTe", "space_group": "R3m", "property": "piezoelectric response", "method": {"name": "r²SCAN+rVV10, from the Berry phases and stresses of strained cells, the Born charges and the vibrations at Γ, at 0 K, with the response to a field in r²SCAN", "program": "dft", "known_error": "In our tests of r²SCAN on three crystals like wurtzite, d₃₃ was 2 to 20% from the measured one, and a soft crystal's coefficients, or those whose electrons' and atoms' parts largely cancel, can be much further off."}, "notes": ["The coefficients are the independent ones of one domain, in Voigt's notation, with x along a and y in the plane of a and b. e is for a held strain, and d for a free crystal.", "The remaining notes are on the crystal's structure and ground state.", "The ground state's two gaps alone don't show whether spin–orbit coupling has inverted the bands.", "Without spin–orbit coupling, a narrow gap in r²SCAN+rVV10 of a compound of Sb, Te, Hg or Tl can be too wide as well as too narrow.", "With spin–orbit coupling a gap in r²SCAN+rVV10 is usually too narrow, unless the bands are inverted, so it needn't be nearer the real one than the gap without."], "caution": "Some of these results are doubtful; see the notes after them.", "structure": {"cell": {"a": 4.419, "c": 22.231}, "sites": [["Cd", "3a", 0, 0, 0], ["Ga", "3a", 0, 0, 0.4945], ["Sb", "3a", 0, 0, 0.1249], ["Te", "3a", 0, 0, 0.6143]], "relaxed_in": "r²SCAN+rVV10", "starting_structure": "a calculated one, made by putting other elements into a structure from the Materials Project or the Crystallography Open Database and relaxing it with the learned potential PET-OMat"}, "values": {"largest_longitudinal_e_C_per_m2": 0.1, "largest_longitudinal_d_pC_per_N": 1.9, "largest_shear_d_pC_per_N": 4.0, "size_of_hydrostatic_d_pC_per_N": 1.2, "largest_longitudinal_g_mV_m_per_N": 14.4, "largest_thickness_coupling_k2_percent": 0.1, "largest_shear_thickness_coupling_k2_percent": 0.3, "largest_clamped_film_e31f_C_per_m2": 0.12, "largest_harvesting_figure_GPa": 0.1, "e_C_per_m2": {"e15": 0.08, "e22": 0.08, "e31": -0.05, "e33": -0.08}, "d_pC_per_N": {"d15": 3.2, "d22": 1.2, "d31": -0.2, "d33": -0.7}, "elastic_constants_GPa": {"C11": 80.4, "C12": 30.6, "C13": 28.8, "C33": 96.6, "C44": 19.1, "C14": -6.6}}, "ground_state": {"method": "r²SCAN+rVV10", "program": "dft", "energy_above_hull_meV_per_atom": 42, "magnetic_order": "none"}, "notes_on_the_results": {"notes": ["The longitudinal e is largest in size along (x, y, z) = (0.00, 0.96, 0.28), at +0.10 C/m². Of that, +0.78 comes from the electrons with the atoms held, and −0.68 from the atoms' shifts.", "A plate's most nearly longitudinal thickness vibration has a coupling k² of up to 0.1%, with the plate's normal along (x, y, z) = (0.00, 0.97, 0.23). Along it, the static permittivity with the cell held is 14.7, and the stiffness against stretching is 85 GPa. A shear thickness vibration's k² is up to 0.3%, with the normal along a. Its motion is along (x, y, z) = (0.00, 0.84, −0.55), with an e of 0.11 C/m² in size and a stiffness at zero field of 29.2 GPa. The static permittivity along that normal is 14.8.", "In a film that its substrate holds in the plane, the transverse coefficient e₃₁,f, which is the charge on its faces for a stretch in the plane, is up to 0.12 C/m² in size, with the film's normal along (x, y, z) = (0.00, 0.88, 0.47). With that normal, e₃₁,f is −0.12 C/m² for a stretch along (x, y, z) = (1.00, 0.00, 0.00), against −0.11 for one across that. Of the −0.12, −0.56 comes from the electrons with the atoms held, and +0.44 from the atoms' shifts, to which the vibration at 145 cm⁻¹ (51% Te and 49% Cd, by kinetic energy) gives +0.33. The harvesting figure e₃₁,f²/ε is up to 0.1 GPa, with the normal along (x, y, z) = (0.00, 0.88, 0.48), where the film's relative permittivity is 14.6.", "In size, the largest longitudinal d is 1.9 pC/N, along (x, y, z) = (0.00, 0.92, 0.39). The largest voltage coefficient g of a plate with electrodes on its faces, which is d over the free crystal's permittivity, both along its normal, is 14.4 mV m/N, along (x, y, z) = (0.00, 0.92, 0.40). The largest shear coefficient of any cut is 4.0 pC/N in size, with the field along a, and the shear in a plane that contains the field. The hydrostatic coefficient, which is the polarisation that an equal pressure on all sides gives, is 1.2 pC/N in size. For a field along the polar axis, in whichever sense gives the larger result, the least of the three principal strain coefficients is 0.2 pC/N. That is no further from zero than its error of 0.8 pC/N, so its sign isn't settled.", "The electrons' and the atoms' parts largely cancel, so e and the figures that follow from it are rough.", "Spin–orbit coupling more than halves the gap in r²SCAN+rVV10, so these values, which leave it out, may be far off."]}, "run_times": {"this_property": ["r²SCAN+rVV10 finite-difference Γ-point phonons with their ground state (4 atoms, 338 k-points): 33 s on 16 vCPUs (AMD EPYC).", "r²SCAN DFPT permittivity and Born charges with their ground state (4 atoms, 338 k-points, further k-points of its own for the field's response): 3.6 min on 4 vCPUs (Intel Xeon 6975P-C).", "r²SCAN+rVV10 single point with Berry-phase polarisation, 2 runs (4 atoms, 10×10×10 k-mesh): 44 s to 2.4 min each on 4 vCPUs.", "r²SCAN+rVV10 single point with Berry-phase polarisation, 3 runs (4 atoms, 10×10×10 k-mesh): 27 to 45 s each on 16 vCPUs (AMD EPYC), summing to 1.9 min.", "Together these used 66 vCPU-minutes."]}}